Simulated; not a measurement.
{"formula": "BaHgS2", "space_group": "Pmc2_1", "property": "an insulator's gap by self-consistent GW, with excitons in the screening", "method": {"name": "QSGW with the vertex, starting from the crystal as relaxed in r²SCAN+rVV10", "program": "Our DFT code; VASP 6.6.1", "in_general": "Quasiparticle self-consistent GW, with a vertex that adds the attraction between electrons and holes to its screening, and so removes most of plain QSGW's excess. A like method missed measured gaps by 0.3 eV on average over 101 crystals (Großmann and colleagues, 2025). Spin–orbit coupling and phonons, which both narrow gaps, are left out. Our DFT code calculates the first step and VASP the further cycles. Our own scripts extrapolate the first step in plane waves and k-points, add the cycles' change, corrected for their coarse mesh, and interpolate onto denser bands."}, "values": {"band_gap_by_QSGW_with_the_vertex_in_eV": null, "least_direct_gap_by_QSGW_with_the_vertex_in_eV": null}, "structure": {"cell": {"a": 4.218, "b": 14.363, "c": 7.337}, "sites": [["Ba", "2a", 0, 0.1015, 0], ["Ba", "2a", 0, 0.3911, 0.3221], ["Hg", "2b", 0.5, 0.142, 0.5035], ["Hg", "2b", 0.5, 0.3523, 0.8395], ["S", "2a", 0, 0.2234, 0.6155], ["S", "2b", 0.5, 0.0159, 0.2745], ["S", "2b", 0.5, 0.262, 0.1067], ["S", "2b", 0.5, 0.4688, 0.6142]], "relaxed_in": "r²SCAN+rVV10", "starting_structure": "a measured one from the Crystallography Open Database"}, "notes_on_the_results": {"notes": ["QSGW with the vertex: no result. With the vertex the cycles or their screening don't settle, or the gap closes, on 4 k-points. It counts as no value, but in a run on 4 k-points, with no correction, the gap in successive cycles was 2.86, 2.66, 2.84, 2.62, 2.86, 2.59 eV.", "Plain QSGW, by VASP on top of our DFT code's G₀W₀ and without spin–orbit coupling or phonons, does give a gap. Between the two edge states HSE06 gives a gap of 1.97 eV, one step of GW from it gives 2.43 and QSGW gives 2.60. The last figure's numerical error is about ±0.17 eV. Spin–orbit coupling on Hg can narrow the gap by tenths of an eV or more where its p or d states form a band edge, above all a degenerate one."]}, "run_times": {"this_calculation": ["Our DFT code, G₀W₀@HSE06 quasiparticle energies with their ground state (16 atoms, 18 k-points, 1,093 bands, 100 eV screening cutoff): 1.9 min on 16 vCPUs (AMD EPYC).", "Our DFT code, G₀W₀@HSE06 quasiparticle energies with their ground state (16 atoms, 30 k-points, 1,093 bands, 100 eV screening cutoff): 6.2 min on 60 vCPUs (AMD EPYC).", "Our DFT code, G₀W₀@r²SCAN quasiparticle energies with their ground state, 2 runs (16 atoms, 2 k-points): 22 s (1,093 bands, 100 eV screening cutoff) and 35 s (1,170 bands, 105 eV screening cutoff) on 4 vCPUs (AMD EPYC).", "Our DFT code, G₀W₀@r²SCAN quasiparticle energies with their ground state (16 atoms, 2 k-points, 2,223 bands, 165 eV screening cutoff): 51 s on 16 vCPUs (AMD EPYC).", "Our DFT code, G₀W₀@r²SCAN quasiparticle energies with their ground state (16 atoms, 2 k-points, 4,316 bands, 260 eV screening cutoff): 81 s on 60 vCPUs (AMD EPYC).", "Our DFT code, r²SCAN+rVV10 single point with band energies, 2 runs (16 atoms, 24 k-points): 19 s (bands at 1 k-point) and 23 s (bands at 15 k-points) on 4 vCPUs."]}}